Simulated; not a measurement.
{"formula": "Na2SrMnI6", "space_group": "R3", "property": "effective masses", "method": {"name": "r²SCAN+U+rVV10 without spin–orbit coupling or phonons, as the bare bands' conductivity masses, averaged over each edge's carriers at 300 K", "program": "The DFT code and BoltzTraP2 26.3.1"}, "notes": ["A carrier's mass is the harmonic mean over directions.", "The distance to the next band is the least at one k-point, among the states within 0.1 eV of the edge.", "Spin–orbit coupling on its heavy atoms can change the masses markedly.", "The moments are held in their order, which a real crystal may have lost at 300 K. Another order, even of nearly the same energy, can halve or double a heavy mass.", "These masses can depend strongly on the U, and with the same U two codes differed by a quarter in one of our tests. Real carriers in such a crystal may hop as small polarons, which are left out.", "The remaining notes are on the crystal's structure and ground state.", "In our tests on five chlorides and bromides, the gap in r²SCAN with a U was up to 1.5 eV too narrow.", "With spin–orbit coupling a gap in r²SCAN+U+rVV10 is usually too narrow, so it needn't be nearer the real one than the gap without.", "r²SCAN+U+rVV10 can choose the wrong magnetic order, or give one to a crystal that really has none."], "caution": "Some of these results are doubtful; see the notes after them.", "values": {"electron_mass_mₑ": 4.4, "electron_masses_by_direction_mₑ": {"in the ab plane": 3.5, "along c": 8.9}, "electron_density_of_states_mass_mₑ": 6.7, "effective_density_of_conduction_states_at_300_K_per_cm3": 4.3e+20, "distance_to_the_next_conduction_band_of_its_spin_eV": 0.01, "hole_mass_mₑ": 7.8, "hole_masses_by_direction_mₑ": {"in the ab plane": 7.4, "along c": 8.8}, "hole_density_of_states_mass_mₑ": 11, "effective_density_of_valence_states_at_300_K_per_cm3": 9.2e+20, "distance_to_the_next_valence_band_of_its_spin_eV": 0.0}, "structure": {"cell": {"a": 7.802, "c": 21.355}, "sites": [["Na", "3a", 0, 0, 0], ["Na", "3a", 0, 0, 0.4944], ["Sr", "3a", 0, 0, 0.1869], ["Mn", "3a", 0, 0, 0.6834], ["I", "9b", 0.0108, 0.3599, 0.4243], ["I", "9b", 0.0323, 0.6642, 0.2655]], "relaxed_in": "r²SCAN+U+rVV10 (U = 1.7 eV on Mn)", "starting_structure": "a calculated one from the Alexandria database"}, "ground_state": {"method": "r²SCAN+U+rVV10", "program": "dft", "energy_above_hull_meV_per_atom": 48, "magnetic_order": "antiferromagnetic", "kind_of_order_is_decided_in_this_method": false}, "notes_on_the_results": {"notes": ["The magnetic cell is twice as large as the crystal's primitive cell. That folds the bands, so the next band can be the same one, brought from another wavevector.", "The remaining notes are on the crystal's structure and ground state.", "The magnetic order is undecided, since the lowest states are too close to rank with confidence. The spins lie 7.8 Å or more apart and hardly couple, so they would be paramagnetic at all but the lowest temperatures.", "The gap depends on the order: in r²SCAN+U+rVV10 and on the same k-points, another state, with a net moment of 5.0 μB per formula unit, has a gap that is 0.06 eV narrower.", "The ground state's band edges weren't searched for again with spin–orbit coupling, so its gap with that may be too wide."], "on_the_method": {"known_error": "We have no test on magnets or on bands as narrow as its electrons' and holes', whose masses depend strongly on the functional and the U, and whose real carriers often hop as small polarons."}}, "run_times": {"this_property": ["r²SCAN+U+rVV10 single point with band energies, 6 runs (20 atoms, 50 k-points, spin-polarised): from 27 s (bands at 2 k-points) to 9.6 min (bands at 320 k-points) on 16 vCPUs (Intel Xeon), summing to 26 min.", "BoltzTraP2, band interpolation and Boltzmann transport (20 atoms, 34 bands, 185 irreducible k-points): 9 s on 4 vCPUs (Intel Xeon).", "Together these used 7.1 vCPU-hours."]}}